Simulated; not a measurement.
{"formula": "Tb3Ni6Ga2", "space_group": "Im-3m", "property": "orbital make-up of the electronic states", "method": {"name": "r²SCAN, with Löwdin's projections of the states", "program": "our DFT code", "known_error": "In our tests on 61 crystals, our DFT code and VASP agreed within 0.05 eV on a centre and 1 point on a share nine times in ten, but another choice of orbitals often changes a share by 10 to 60% of itself, and typically moves a centre by 0.1 eV, or by 0.3 for an early metal's d and 0.7 for a metal's p."}, "notes": ["Our DFT code projects the states on free atoms' orbitals, made orthogonal by Löwdin's method, and our own script averages over energy, so counts and shares are approximate.", "A shell's centre is the mean energy of the middle 80% of its filled states, over all its element's atoms, and its marks are the means around their 10% and 90% points. Its count includes its share of the bonds, so a formally empty shell has one too.", "Energies are from the Fermi level, and states are counted down to −12 eV, or −17 for Tb 5d, Ga 4s and Ga 4p. A shell may have gaps between its marks, so its centre is a mean and needn't be a level. Weight in a distant band can pull a mark far out, and the centre too.", "Densities of states are of both spins, and are converged to about 5%, except beside narrow peaks and in dips. Those at the Fermi level are averaged over about 0.1 eV, so beside a steep edge they take in its tail.", "The rest of the states lies in shells that aren't named, such as most elements' outer s, or in no orbital, as between the atoms. Most metals' empty p shells aren't projected on, so their neighbours' counts and shares take in part of that weight.", "The d shell of Tb is wide enough to take in part of the neighbours' states, so its weight in the filled states and at the Fermi level can be too high.", "The remaining notes are on the crystal's structure and ground state.", "Tb is calculated as trivalent, with its 4f electrons held in the core, so their moment and levels are left out. Its PAW file is pslibrary's, regenerated with an added f projector that was set by agreement with VASP."], "structure": {"cell": {"a": 8.841}, "sites": [["Tb", "12e", 0.2925, 0, 0], ["Ni", "24h", 0, 0.3358, 0.3358], ["Ga", "8c", 0.25, 0.25, 0.25]], "relaxed_in": "r²SCAN", "starting_structure": "a calculated one from the Materials Project"}, "values": {"filled_shells": {"Tb 5d": {"electrons_per_atom": 2.3, "centre_eV": -2.49, "lower_mark_eV": -5.7, "upper_mark_eV": -0.5}, "Ni 3d": {"electrons_per_atom": 8.9, "centre_eV": -2.02, "lower_mark_eV": -3.3, "upper_mark_eV": -1.0}, "Ga 4s": {"electrons_per_atom": 1.2, "centre_eV": -7.35, "lower_mark_eV": -8.6, "upper_mark_eV": -3.1}, "Ga 4p": {"electrons_per_atom": 2.5, "centre_eV": -3.28, "lower_mark_eV": -5.4, "upper_mark_eV": -0.7}}, "states_at_the_fermi_level_per_eV_per_atom": 0.69, "mean_states_per_eV_per_atom_in_ranges_from_the_fermi_level": {"−1.5 to 0 eV": 1.28, "−0.3 to 0 eV": 0.52, "0 to 0.3 eV": 0.57, "0 to 1.5 eV": 0.57}, "shares_at_the_fermi_level_percent": {"Ni 3d": 36, "Tb 5d": 31, "Ga 4p": 18, "Ga 4s": 1, "the rest": 13}, "states_at_the_fermi_level_per_eV_per_atom_of_its_element": {"Tb 5d": 0.8, "Ni 3d": 0.46, "Ga 4s": 0.051, "Ga 4p": 0.69}}, "ground_state": {"method": "r²SCAN", "program": "our DFT code", "energy_above_hull_meV_per_atom": 0, "magnetic_order_without_4f_moments": "none"}, "notes_on_the_results": {"notes": ["Within 1.5 eV of the Fermi level the density of states, per eV and atom and averaged over about 0.1 eV, is highest (2.99) at −1.25 eV. Within 1.5 eV of the Fermi level it is lowest (0.19) at +1.05 eV."]}, "run_times": {"this_property": ["Our DFT code, r²SCAN single point with density of states (22 atoms, 6×6×6 k-mesh, 11×11×11 k-mesh for the density of states): 37 s on 16 vCPUs (AMD EPYC)."]}}